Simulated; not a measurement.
{"formula": "La2Ni5Ga4", "space_group": "Fmmm", "property": "orbital make-up of the electronic states", "method": {"name": "r²SCAN, with Löwdin's projections of the states", "program": "our DFT code", "known_error": "In our tests on 61 crystals, our DFT code and VASP agreed within 0.05 eV on a centre and 1 point on a share nine times in ten, but another choice of orbitals often changes a share by 10 to 60% of itself, and typically moves a centre by 0.1 eV, or by 0.3 for an early metal's d and 0.7 for a metal's p."}, "notes": ["Our DFT code projects the states on free atoms' orbitals, made orthogonal by Löwdin's method, and our own script averages over energy, so counts and shares are approximate.", "A shell's centre is the mean energy of the middle 80% of its filled states, over all its element's atoms, and its marks are the means around their 10% and 90% points. Its count includes its share of the bonds, so a formally empty shell has one too.", "Energies are from the Fermi level, and states are counted down to −12 eV, or −17 for La 5d, Ga 4s and Ga 4p. A shell may have gaps between its marks, so its centre is a mean and needn't be a level. Weight in a distant band can pull a mark far out, and the centre too.", "Densities of states are of both spins, and are converged to about 5%, except beside narrow peaks and in dips. Those at the Fermi level are averaged over about 0.1 eV, so beside a steep edge they take in its tail.", "The rest of the states lies in shells that aren't named, such as most elements' outer s, or in no orbital, as between the atoms. Most metals' empty p shells aren't projected on, so their neighbours' counts and shares take in part of that weight.", "The d shell of La is wide enough to take in part of the neighbours' states, so its weight in the filled states and at the Fermi level can be too high.", "The f shell of La is empty in the free atom, so its count is mixed in from other states, and its weight in the filled states and at the Fermi level depends much on the projection."], "caution": "The crystal's structure or ground state is in some doubt; see the notes after the results.", "structure": {"cell": {"a": 5.416, "b": 9.463, "c": 14.42}, "sites": [["La", "8i", 0, 0, 0.363], ["Ni", "4a", 0, 0, 0], ["Ni", "8e", 0.25, 0.25, 0], ["Ni", "8f", 0.25, 0.25, 0.25], ["Ga", "16m", 0, 0.1619, 0.1267]], "relaxed_in": "r²SCAN", "starting_structure": "a calculated one from the Alexandria database"}, "values": {"filled_shells": {"La 5d": {"electrons_per_atom": 2.2, "centre_eV": -2.71, "lower_mark_eV": -7.1, "upper_mark_eV": -0.3}, "La 4f": {"electrons_per_atom": 0.2, "centre_eV": -1.84, "lower_mark_eV": -4.4, "upper_mark_eV": -0.3}, "Ni 3d": {"electrons_per_atom": 8.9, "centre_eV": -2.02, "lower_mark_eV": -3.2, "upper_mark_eV": -1.1}, "Ga 4s": {"electrons_per_atom": 1.2, "centre_eV": -6.9, "lower_mark_eV": -8.8, "upper_mark_eV": -2.9}, "Ga 4p": {"electrons_per_atom": 2.3, "centre_eV": -3.03, "lower_mark_eV": -6.2, "upper_mark_eV": -0.7}}, "states_at_the_fermi_level_per_eV_per_atom": 0.64, "mean_states_per_eV_per_atom_in_ranges_from_the_fermi_level": {"−1.5 to 0 eV": 0.88, "−0.3 to 0 eV": 0.55, "0 to 0.3 eV": 0.74, "0 to 1.5 eV": 0.58}, "shares_at_the_fermi_level_percent": {"Ni 3d": 39, "La 5d": 25, "Ga 4p": 23, "La 4f": 2, "Ga 4s": 2, "the rest": 8}, "states_at_the_fermi_level_per_eV_per_atom_of_its_element": {"La 5d": 0.87, "La 4f": 0.083, "Ni 3d": 0.55, "Ga 4s": 0.04, "Ga 4p": 0.41}}, "ground_state": {"method": "r²SCAN", "program": "our DFT code", "energy_above_hull_meV_per_atom": 39, "magnetic_order": "ferromagnetic", "kind_of_order_is_decided_in_this_method": false}, "notes_on_the_results": {"notes": ["Within 1.5 eV of the Fermi level the density of states, per eV and atom and averaged over about 0.1 eV, is highest (2.34) at the lower end of that range. Within 1.5 eV of the Fermi level it is lowest (0.29) at +1.40 eV.", "The remaining notes are on the crystal's structure and ground state.", "The magnetic order is undecided, since the lowest states are too close to rank with confidence. DFT often gives a metal weak moments that the real one lacks, so this one's may not be real."]}, "run_times": {"this_property": ["Our DFT code, r²SCAN single point with density of states (11 atoms, 8×8×8 k-mesh, 15×15×15 k-mesh for the density of states, spin-polarised): 2.5 min on 16 vCPUs (AMD EPYC)."]}}